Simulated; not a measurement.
{"formula": "BaMnO3", "space_group": "R-3m", "property": "magnetic ordering temperature, exchange couplings and magnons", "method": {"name": "r²SCAN linear response, with a classical Monte Carlo", "program": "The DFT code and UppASD 6.0.2"}, "notes": ["The spins are turned slightly, with all the electrons free to relax, and the energy is mapped on E = −Σ J e·e over pairs of unit vectors, so a positive J favours parallel spins.", "The magnons are from linear spin-wave theory without anisotropy.", "The response leaves out the U with which the crystal was relaxed.", "The Curie–Weiss temperature is much rougher than an ordering temperature, and can have the wrong sign where couplings compete.", "A coupling's neighbours are the number of such pairs that an atom of its first site has, on average.", "With the same couplings, quantum spins S would have mean-field and Curie–Weiss temperatures (S + 1)/S times as large as these classical ones.", "An element's sites are numbered as they come in the structure.", "The remaining notes are on the crystal's structure and ground state.", "In our tests on oxides, the gap in r²SCAN with a U missed measured ones by 0.5 eV on average, and was about as often too wide as too narrow.", "r²SCAN+U can choose the wrong magnetic order, or give one to a crystal that really has none."], "structure": {"cell": {"a": 5.673, "c": 20.963}, "sites": [["Ba", "3a", 0, 0, 0], ["Ba", "6c", 0, 0, 0.2193], ["Mn", "3b", 0, 0, 0.5], ["Mn", "6c", 0, 0, 0.3813], ["O", "9e", 0.5, 0, 0], ["O", "18h", 0.1469, 0.8531, 0.5585]], "relaxed_in": "r²SCAN+U (U = 1.7 eV on Mn)", "starting_structure": "a calculated one from the Materials Project"}, "values": {"neel_temperature_K": 187, "mean_field_temperature_K": 345, "curie_weiss_temperature_K": -357, "model_keeps_the_order": true, "magnon_bandwidth_meV": 69, "fastest_magnon_speed_km_per_s": 19, "slowest_magnon_speed_km_per_s": 13, "mean_spins_with_what_they_induce_μB": {"Mn1": 2.92, "Mn2": 2.86}, "chief_couplings": [{"pair": "Mn1–Mn2", "distance_Å": 2.49, "neighbours": 2, "spins": "opposed", "J_meV": -32.0}, {"pair": "Mn1–Mn2", "distance_Å": 5.57, "neighbours": 6, "spins": "parallel", "J_meV": -0.35}, {"pair": "Mn2–Mn2", "distance_Å": 3.84, "neighbours": 3, "spins": "opposed", "J_meV": -23.4}, {"pair": "Mn2–Mn2", "distance_Å": 5.67, "neighbours": 6, "spins": "parallel", "J_meV": -0.4}]}, "measured": ["Measured: Néel temperature 350 K (9H, approximate)."], "ground_state": {"method": "r²SCAN+U", "program": "dft", "energy_above_hull_meV_per_atom": 0, "magnetic_order": "antiferromagnetic"}, "notes_on_the_results": {"notes": ["In this calculation it is an insulator.", "All of one atom's couplings add up to: Mn1 +60.2, Mn2 +99.1 meV. In such a sum each counts as positive where it favours this order. The model fades them out between 7 and 14 Å, and each sum is of the faded ones, though the chief couplings are given whole. In the model, parallel spins lie 89 meV per spin above this order, with the structure held.", "In the model this order is stable against every small turn, so no spiral, canting or other order lies lower.", "The response is on a k-mesh of 50 points, with a smearing of 0.05 eV.", "For Cr, Mn, Fe and Ni, r²SCAN's couplings are usually too strong (judging by Alaei et al., arXiv:2504.15764). Classical spins order too low, which partly hides that in the temperature."]}, "run_times": {"this_property": ["r²SCAN single point (30 atoms, 49 k-points, spin-polarised, light settings): 9 s on 16 vCPUs (AMD EPYC).", "r²SCAN single point with exchange couplings (30 atoms, 50 k-points, spin-polarised): 2.3 min on 16 vCPUs (Intel Xeon).", "UppASD, classical Heisenberg Monte Carlo temperature scan with the model's ground state and spin waves (6 spins and 510 couplings per cell, supercells of some thousands of spins): 1.8 min on 2 vCPUs (AMD EPYC).", "Together these used 43 vCPU-minutes."]}}